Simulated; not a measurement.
{"formula": "Rb2KAgF6", "space_group": "I4/m", "property": "magnetic ground state among collinear orders", "method": {"name": "r²SCAN", "program": "dft", "known_error": "On insulators without a U in our tests, it told rightly whether a magnet has a net moment or is an antiferromagnet in 124 of 135, missed measured ordered moments by 0.4 μB on average, and gave an order to 9 of 22 that really have none. Its competing phases and elements may have used any of our builds. Put on one zero, their energies agreed within 0.13 meV per atom in nine of ten, but about one magnetic run in fifty ended in another state."}, "notes": ["The moments are spins alone, and a site's is that within a sphere whose radius is about 0.4 of its atom's shortest bond.", "A label such as F1 counts that element's sites, in the structure's order."], "caution": "Some of these results are doubtful; see the notes after them.", "values": {"magnetic_order": "antiferromagnetic", "kind_of_order_is_decided_in_this_method": true, "net_moment_μB_per_formula_unit": 0.0, "site_moments_μB": {"Ag": [0.97, -0.97], "F1": [0.17, -0.17], "F2": [0.16, -0.16]}, "list_of_orders": [{"order": "the ground state's order (spins opposed in half of the Ag–Ag pairs at 6.33 Å and half at 6.42 Å)", "energy_meV_per_magnetic_atom": -1.7}, {"order": "spins opposed in none of the Ag–Ag pairs at 6.33 Å and all at 6.42 Å", "energy_meV_per_magnetic_atom": -0.2}, {"order": "parallel spins", "energy_meV_per_magnetic_atom": 0}, {"order": "spins opposed in all of the Ag–Ag pairs at 6.33 Å and half at 6.42 Å", "energy_meV_per_magnetic_atom": 0.1}]}, "structure": {"cell": {"a": 6.327, "c": 9.206}, "sites": [["Rb", "4d", 0, 0.5, 0.25], ["K", "2a", 0, 0, 0], ["Ag", "2b", 0, 0, 0.5], ["F", "4e", 0, 0, 0.274], ["F", "8h", 0.2171, 0.3347, 0]], "relaxed_in": "r²SCAN", "starting_structure": "a calculated one, made by putting other elements into a structure from the Materials Project or the Crystallography Open Database and relaxing it with the learned potential PET-OMat"}, "ground_state": {"method": "r²SCAN", "program": "dft", "energy_above_hull_meV_per_atom": 0}, "notes_on_the_results": {"notes": ["By their coarse meshes of k-points, the list's energies can be several meV off.", "Spins are opposed in half of the Ag–Ag pairs at 6.33 Å and in half at 6.42 Å. The spins form alternating (101) layers, 5.2 Å apart. With its spins parallel, the net moment is 2.00 μB per formula unit, which counts the spin outside the spheres too.", "This is the lowest state found from five collinear starts. The list's distances and energies, per Ag, are from rougher runs with fewer k-points, on the structure relaxed from parallel spins. With the full k-points, and relaxed only where that promised a gain, this state lies 1.7 meV per Ag below parallel spins. Relaxing this order promised next to no gain, so its structure is the one to which the parallel start relaxed. The list leaves out the state without moments, which lies at +738.", "Without a U, the gap in r²SCAN of a compound with moments on an open d shell can be several times too narrow."]}}